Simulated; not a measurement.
{"formula": "Pb3Mn5V2O16", "space_group": "P-3m1", "property": "lattice thermal conductivity", "of": {"temperature_K": 300}, "method": {"name": "harmonic phonons by finite displacements in r²SCAN+U", "program": "Our DFT code for the forces and phonopy 4.13 for the interpolation, with our own scripts for the force constants and sums", "known_error": "In our tests of r²SCAN, 11 of 136 crystals with a measured structure had an imaginary mode, and in 7 crystals whose lowest mode was at 20i to 73i cm⁻¹, VASP's lay within 9 cm⁻¹ of it."}, "notes": ["The vibrations are calculated without spin–orbit coupling, which can shift them with such heavy atoms.", "The remaining notes are on the crystal's structure and ground state.", "In our tests on oxides of divalent Mn or Ni, the gap in r²SCAN with a U was mostly too narrow, by up to 1.8 eV.", "r²SCAN+U can choose the wrong magnetic order, or give one to a crystal that really has none."], "caution": "Some of these results are doubtful; see the notes after them.", "structure": {"cell": {"a": 5.732, "c": 11.391}, "sites": [["Pb", "1a", 0, 0, 0], ["Pb", "2d", "1/3", "2/3", 0.2354], ["Mn", "2c", 0, 0, 0.3091], ["Mn", "3f", 0.5, 0, 0.5], ["V", "2d", "1/3", "2/3", 0.8628], ["O", "2d", "1/3", "2/3", 0.0088], ["O", "2d", "1/3", "2/3", 0.5844], ["O", "6i", 0.1664, 0.8336, 0.8168], ["O", "6i", 0.1773, 0.8227, 0.4071]], "relaxed_in": "r²SCAN+U (U = 1.7 eV on Mn and 1 eV on V)", "starting_structure": "a measured one from the Crystallography Open Database"}, "values": {"conductivity_W_per_m_K": null}, "ground_state": {"method": "r²SCAN+U", "program": "our DFT code", "energy_above_hull_meV_per_atom": 0, "magnetic_order": "ferromagnetic", "kind_of_order_is_decided_in_this_method": false}, "notes_on_the_results": {"notes": ["No conductivity was calculated, since the Boltzmann equation needs every phonon to be real.", "There are imaginary modes at 4 of the 4 wavevectors that were calculated. The lowest calculated mode is 53i cm⁻¹ at M. It has 77% of its kinetic energy on Pb and 22% on O. So the crystal would distort at 0 K, unless zero-point motion prevents it. Heat can make such a structure stable, which harmonic phonons can't show.", "The remaining notes are on the crystal's structure and ground state.", "The magnetic order is undecided, since the lowest states are too close to rank with confidence."]}, "run_times": {"this_property": ["Our DFT code, r²SCAN+U single point, 85 runs (spin-polarised): from 35 s (26 atoms, 256 k-points) to 6.3 min (52 atoms, 128 k-points) on 16 vCPUs, summing to 5.4 h.", "Our DFT code, PBEsol+U single point (26 atoms, 36 k-points, spin-polarised): 14 s on 4 vCPUs (AMD EPYC).", "Our DFT code, PBEsol+U single point (26 atoms, 192 k-points, spin-polarised): 15 s on 16 vCPUs (AMD EPYC).", "Our DFT code, PBEsol+U relaxation, 2 runs (26 atoms, spin-polarised): 20 s (196 k-points, 2 steps) and 25 s (75 k-points, 8 steps) on 16 vCPUs (AMD EPYC).", "Our DFT code, PBEsol+U single point with band energies, 3 runs (26 atoms, 196 k-points, spin-polarised): from 20 s (bands at 19 k-points) to 30 s (bands at 70 k-points) on 16 vCPUs (AMD EPYC), summing to 77 s.", "Our DFT code, PBEsol+U DFPT permittivity and Born charges with their ground state (26 atoms, 72 k-points, further k-points of its own for the field's response, spin-polarised): 1.9 min on 16 vCPUs (AMD EPYC).", "phonopy, phonon spectrum and thermal properties from given force constants (26 atoms): 8 s on 4 vCPUs (AMD EPYC).", "phonopy, phonon density of states from given force constants (26 atoms): 4 s on 4 vCPUs (AMD EPYC).", "Together these used 88 vCPU-hours."]}}